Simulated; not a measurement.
{"formula": "CsK3Tl2Cl6", "space_group": "C2/m", "property": "effective masses", "method": {"name": "r²SCAN+rVV10 without spin–orbit coupling or phonons, as the bare bands' conductivity masses, averaged over each edge's carriers at 300 K", "program": "The DFT code and BoltzTraP2 26.3.1"}, "notes": ["A carrier's mass is the harmonic mean over directions.", "The distance to the next band is the least at one k-point, among the states within 0.1 eV of the edge.", "Spin–orbit coupling on its heavy atoms can change the masses markedly.", "Coordinates of k are in the reciprocal axes of the conventional cell.", "The remaining notes are on the crystal's structure and ground state.", "Without spin–orbit coupling, the gap in r²SCAN+rVV10 of a halide of Tl or Pb is typically about 10% too narrow.", "With spin–orbit coupling a gap in r²SCAN+rVV10 is usually too narrow, so it needn't be nearer the real one than the gap without."], "caution": "Some of these results are doubtful; see the notes after them.", "structure": {"cell": {"a": 19.821, "b": 4.481, "c": 9.128, "beta": 104.73}, "sites": [["Cs", "2a", 0, 0, 0], ["K", "2c", 0, 0, 0.5], ["K", "4i", 0.3337, 0, 0.1712], ["Tl", "4i", 0.3317, 0, 0.6661], ["Cl", "4i", 0.1663, 0, 0.585], ["Cl", "4i", 0.1745, 0, 0.0791], ["Cl", "4i", 0.4972, 0, 0.2717]], "relaxed_in": "r²SCAN+rVV10", "starting_structure": "a calculated one from the Alexandria database"}, "values": {"electron_mass_mₑ": 1.1, "electron_masses_by_direction_mₑ": {"along b": 0.71, "at 16° from [101]": 1.1, "at 26° from [10−1]": 2.7}, "electron_density_of_states_mass_mₑ": 1.5, "effective_density_of_conduction_states_at_300_K_per_cm3": 4.5e+19, "conduction_bottom_at": "zone-boundary point k = (1, 0, −0.5)", "distance_to_the_next_conduction_band_eV": 0.06, "hole_mass_mₑ": 3.5, "hole_masses_by_direction_mₑ": {"at 24° from [10−1]": 2.0, "at 18° from [101]": 5.4, "along b": 6.1}, "hole_density_of_states_mass_mₑ": 3.4, "effective_density_of_valence_states_at_300_K_per_cm3": 1.6e+20, "valence_top_at": "zone-boundary point k = (1, 0, −0.5)", "distance_to_the_next_valence_band_eV": 0.0}, "ground_state": {"method": "r²SCAN+rVV10", "program": "dft", "energy_above_hull_meV_per_atom": 29, "magnetic_order": "none"}, "notes_on_the_results": {"on_the_method": {"known_error": "We have no test on bands as narrow as its holes', whose masses depend strongly on the functional, and whose real carriers often hop as small polarons."}}, "run_times": {"this_property": ["r²SCAN+rVV10 single point with band energies, 5 runs (12 atoms, 24 k-points): from 4 s (bands at 40 k-points) to 27 s (bands at 320 k-points) on 16 vCPUs, summing to 75 s.", "r²SCAN+rVV10 single point with band energies (12 atoms, 24 k-points, bands at 1 k-point): 9 s on 4 vCPUs (Intel Xeon).", "BoltzTraP2, band interpolation and Boltzmann transport (12 atoms, 4 bands, 544 irreducible k-points): 4 s on 4 vCPUs (Intel Xeon).", "Together these used 21 vCPU-minutes."]}}